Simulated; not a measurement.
{"formula": "LiGaSe2", "space_group": "Pna2_1", "property": "relaxed structure and ground state", "method": {"name": "MS2", "program": "VASP 6.6.1", "in_general": "The crystal is relaxed with density functional theory in VASP, a plane-wave PAW code, using MS2, a meta-GGA functional, with spin. DFT starts from a learned potential's guess (PET-MAD or PET-OMat) where that lies near the starting structure, and from the starting structure too where the guess goes far. A few collinear magnetic orders are tried wherever a moment survives, and the relaxation keeps the starting symmetry unless such an order lowers it. All this is at 0 K, for perfectly ordered crystals, without zero-point energy, spin–orbit coupling, a Hubbard U or long-range dispersion forces. VASP gives the energies, forces and stresses, and our own optimiser moves the atoms and the cell, with the stress corrected for the finite cutoff. In our tests, runs on one structure settled in states up to 0.17 eV per atom apart, and volumes were up to 8% too small."}, "values": {"volume_Å3_per_atom": 23.27, "density_g_per_cm3": 4.19, "formation_energy_eV_per_atom": -0.962, "band_gap_eV": 2.67, "least_direct_gap_eV": 2.67, "magnetic_order": "none"}, "structure": {"cell": {"a": 6.874, "b": 8.234, "c": 6.576}, "sites": [["Li", "4a", 0.0882, 0.1226, 0], ["Ga", "4a", 0.0743, 0.6268, 0.0039], ["Se", "4a", 0.0671, 0.6187, 0.3716], ["Se", "4a", 0.0927, 0.1333, 0.3861]], "relaxed_in": "MS2", "starting_structure": "a measured one from the Crystallography Open Database", "before_relaxation": {"space_group": "Pna2_1", "cell": {"a": 6.832, "b": 8.237, "c": 6.535}, "sites": [["Li", "4a", 0.09, 0.122, 0], ["Ga", "4a", 0.073, 0.6259, 0.0049], ["Se", "4a", 0.0661, 0.6186, 0.3727], ["Se", "4a", 0.0936, 0.1348, 0.3884]]}}, "measured": ["Measured at an unlisted temperature: a = 6.832 Å, b = 8.237 Å and c = 6.535 Å (Isaenko et al., Crystal Research and Technology 38, 379, 2003; COD 1531591). The relaxed volume is 1.2% larger. In the measured cell, the relaxed fractional coordinates put every atom within 0.02 Å of its measured place."], "notes_on_the_results": {"notes": ["Relaxed LiGaSe₂: space group Pna2_1, 16 atoms in the primitive cell, 23.27 Å³ per atom, 4.19 g/cm³", "Neighbours: Li has 4 Se at 2.52 to 2.56 Å [LiSe₄ tetrahedron]. Ga has 4 Se (2 at 2.41 and 2 at 2.42 Å) [GaSe₄ tetrahedron]. Se1 has 2 Ga at 2.41 and 2.42 Å and 2 Li at 2.52 and 2.53 Å. Se2 has 2 Ga at 2.41 and 2.42 Å and 2 Li at 2.54 and 2.56 Å. The shortest Li–Ga distance is 3.92 Å and Ga–Ga 3.99 Å.", "Formation energy: −0.962 eV per atom, from bcc Li (space group Im-3m), α-Ga (space group Cmce) and trigonal Se (space group P3_121).", "Magnetism: no moments survive from a start with parallel spins.", "Band gap (MS2): 2.67 eV, direct, at Γ."]}, "run_times": {"this_calculation": ["VASP, MS2 single point (16 atoms, 3×3×3 k-mesh, spin-polarised, light settings): 6.0 min on 4 vCPUs (AMD EPYC).", "VASP, MS2 single point (16 atoms, 72 k-points): 11 min on 16 vCPUs (AMD EPYC).", "The learned potential PET-OMat, finite-difference Hessian to precondition DFT's relaxation (16 atoms): 8 s on 4 vCPUs (AMD EPYC).", "VASP, MS2 relaxation (16 atoms, 3×3×3 k-mesh, 3 steps): 5.0 min on 16 vCPUs (AMD EPYC).", "VASP, MS2 single point with band energies (16 atoms, 36 k-points, bands at 70 k-points): 6.5 min on 16 vCPUs (AMD EPYC).", "Together these used 6.5 vCPU-hours."]}}